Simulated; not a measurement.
{"formula": "Sr2HgI4", "space_group": "R-3m", "property": "refractive index and optical absorption", "method": {"name": "r²SCAN+rVV10 by independent particles, moved to HSE06's gap, without excitons, local fields, phonons or spin–orbit coupling", "program": "dft", "known_error": "In our tests on 54 crystals with direct gaps over 1.2 eV, it missed the refractive index measured below the gap by 3% on average, while Abbe numbers were about a quarter too high, and absorption near the edge was often only half the measured."}, "notes": ["Local fields would lower the index and the absorption most for light polarised perpendicular to its layers. In our tests on four layered semiconductors, that index less the one within the layers was 0.2 to 0.6 too high, so a large birefringence may be half the real one, and a small one many times too small or of the wrong sign. If p, d or f levels of Hg and I form a band edge, spin–orbit coupling mixes them, which can brighten a weak or forbidden transition, though not one that parity forbids, and can shrink the spread between polarisations.", "The onsets rest on HSE06's gap, which is too narrow in such halides, and leave out excitons, which lower a real edge and so take back part of that error. In our tests on five, that gap lay from 1.5 eV under the measured edge of absorption to 0.3 above it.", "Coordinates of k are in the reciprocal axes of the conventional cell.", "The remaining notes are on the crystal's structure and ground state.", "The gap of a halide in r²SCAN+rVV10 is typically 25 to 35% too narrow, by our tests.", "With spin–orbit coupling a gap in r²SCAN+rVV10 is usually too narrow, so it needn't be nearer the real one than the gap without."], "values": {"refractive_index_at_long_wavelengths": 1.93, "electronic_permittivity": 3.73, "refractive_index_at_589_nm": 2.0, "refractive_index_at_589_nm_by_polarisation": {"across c": 1.99, "along c": 2.0}, "birefringence_at_long_wavelengths": 0.009, "birefringence_at_589_nm": 0.013, "abbe_number": 20, "onset_of_direct_absorption_at_1_per_μm_eV": 4.25, "onset_above_band_gap_eV": 0.18, "onset_of_direct_absorption_at_10_per_μm_eV": 4.61, "direct_absorption_at_589_nm_per_μm": 0, "efficiency_of_an_ideal_solar_cell_0.5_μm_thick_by_direct_absorption_percent": 0.0}, "structure": {"cell": {"a": 4.718, "c": 49.062}, "sites": [["Sr", "6c", 0, 0, 0.4286], ["Hg", "3a", 0, 0, 0], ["I", "6c", 0, 0, 0.1324], ["I", "6c", 0, 0, 0.2752]], "relaxed_in": "r²SCAN+rVV10", "starting_structure": "a calculated one from the Alexandria database"}, "ground_state": {"method": "r²SCAN+rVV10", "program": "dft", "energy_above_hull_meV_per_atom": 76, "magnetic_order": "none"}, "notes_on_the_results": {"notes": ["Every transition is moved up by 0.40 eV, which makes the least direct gap 4.10 eV, as in HSE06. The band gap in HSE06 is 4.06 eV, and without phonons nothing is absorbed between the two.", "The transition across r²SCAN+rVV10's least direct gap, at the zone-boundary point k = (0, 0.5, 1), is forbidden or nearly so: its Kane energy 2|p|²/m is under 0.01 eV. The first transition at that point whose mean Kane energy is 1 eV or more lies 0.51 eV higher.", "Some polarisation reaches 1 per μm at 4.14 eV, and at 4.56 eV all of them do, a spread of 0.43 eV. By axis, it is first reached at 4.56 eV across c and 4.14 eV along c.", "Up to 11 eV, the mean ε₂, smoothed by 0.1 eV, has peaks of 2.0 at 4.9 eV, 7.2 at 5.8 eV and 6.1 at 7.4 eV.", "Spin–orbit coupling, which is left out, narrows the band gap by 0.10 eV, but hardly changes the least direct one."]}, "run_times": {"this_property": ["HSE06 single point with band energies (7 atoms, 16 k-points, bands at 4 k-points): 11 s on 16 vCPUs (AMD EPYC).", "r²SCAN+rVV10 single point with independent-particle optics (7 atoms, 64 k-points, 117 bands, k·p interpolation between the k-points): 67 s on 4 vCPUs (Intel Xeon).", "r²SCAN+rVV10 single point with independent-particle optics (7 atoms, 64 k-points, 1 k-point for the optics, 34 empty bands): 37 s on 4 vCPUs (Intel Xeon).", "Together these used 9.9 vCPU-minutes."]}}